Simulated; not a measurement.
{"formula": "AgCrO2", "space_group": "R-3m", "property": "electronic permittivity and Born charges", "method": {"name": "HSE06 perturbation theory, with the ions held, on the structure from r²SCAN+U (U = 1 eV on Cr), in its magnetic order", "program": "dft", "known_error": "In our tests of HSE06 on 15 magnetic insulators, beside four in which it gave no value or didn't finish, the electronic permittivity was typically 6% from the measured one, and no crystal's mean error was much over 10%, except in two compounds of Eu, whose values were 20 and 51% too high."}, "notes": ["The indices and the reflectance, at normal incidence, hold well below the gap and above the vibrations, and the polarisability is by Clausius and Mossotti's relation. A single permittivity is a mean over directions, and the single index and the reflectance follow from the mean electronic permittivity. The principal indices are listed lowest first, and the birefringence is their spread.", "Tensors have x along a and y in the plane of a and b, and a Born tensor is that of the atom at its site's listed position, with a row for each direction of the field.", "The structure's stability wasn't tested in HSE06.", "The remaining notes are on the crystal's structure and ground state.", "In our tests on oxides, the gap in r²SCAN with a U missed measured ones by 0.5 eV on average, and was about as often too wide as too narrow.", "r²SCAN+U can choose the wrong magnetic order, or give one to a crystal that really has none."], "caution": "Some of these results are doubtful; see the notes after them.", "structure": {"cell": {"a": 2.996, "c": 18.548}, "sites": [["Ag", "3a", 0, 0, 0], ["Cr", "3b", 0, 0, 0.5], ["O", "6c", 0, 0, 0.1131]], "relaxed_in": "r²SCAN+U (U = 1 eV on Cr)", "starting_structure": "a measured one from the Crystallography Open Database"}, "values": {"electronic_permittivity": 5.93, "refractive_index": 2.44, "principal_refractive_indices": [2.362, 2.472, 2.472], "birefringence": 0.11, "reflectance_below_the_gap": 0.175, "electronic_polarisability_Å3_per_formula_unit": 7.14, "electronic_permittivity_tensor": [[6.11, 0, 0], [0, 6.11, 0], [0, 0, 5.58]], "born_charges_e": [{"site": "Ag", "mean": 1.13, "tensor": [[0.71, 0, 0], [0, 0.71, 0], [0, 0, 1.97]]}, {"site": "Cr", "mean": 3.18, "tensor": [[3.72, 0, 0], [0, 3.72, 0], [0, 0, 2.1]]}, {"site": "O", "mean": -2.16, "tensor": [[-2.21, 0, 0], [0, -2.21, 0], [0, 0, -2.04]]}]}, "ground_state": {"method": "r²SCAN+U", "program": "dft", "energy_above_hull_meV_per_atom": 0, "magnetic_order": "antiferromagnetic"}, "notes_on_the_results": {"notes": ["The field's k-mesh was a little too coarse. So HSE06's response is corrected by half of the change that PBEsol+U shows from that mesh to a converged one, since HSE06's electronic permittivity changed by about that share in our tests. Uncorrected, the mean electronic permittivity is 5.82."]}, "run_times": {"this_property": ["HSE06 single point (8 atoms, 49 k-points, spin-polarised): 14 s on 16 vCPUs (AMD EPYC).", "HSE06 DFPT permittivity and Born charges with their ground state (8 atoms, 49 k-points, spin-polarised): 5.5 min on 16 vCPUs (AMD EPYC).", "PBEsol+U single point, 2 runs (8 atoms, spin-polarised): 9 s (121 k-points) and 10 s (400 k-points) on 4 vCPUs (AMD EPYC).", "PBEsol+U single point with band energies, 3 runs (8 atoms, 400 k-points, spin-polarised): from 14 s (bands at 15 k-points) to 18 s (bands at 33 k-points) on 4 vCPUs (AMD EPYC), summing to 48 s.", "PBEsol+U DFPT permittivity and Born charges with their ground state (8 atoms, 49 k-points, spin-polarised): 59 s on 4 vCPUs (AMD EPYC).", "PBEsol+U DFPT permittivity and Born charges with their ground state (8 atoms, 196 k-points, 448-point k-mesh for the field's response in a reduced basis, 1,600-point k-mesh for the sum of the electric susceptibility, spin-polarised): 3.0 min on 16 vCPUs (AMD EPYC).", "Together these used 2.5 vCPU-hours."]}}